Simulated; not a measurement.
{"formula": "Na2ZrSiO5", "space_group": "P2_1/c", "property": "orbital make-up of the electronic states", "method": {"name": "r²SCAN, with Löwdin's projections of the states", "program": "our DFT code", "known_error": "In our tests on 61 crystals, our DFT code and VASP agreed within 0.05 eV on a centre and 1 point on a share nine times in ten, but another choice of orbitals often changes a share by 10 to 60% of itself, and typically moves a centre by 0.1 eV, or by 0.3 for an early metal's d and 0.7 for a metal's p."}, "notes": ["Our DFT code projects the states on free atoms' orbitals, made orthogonal by Löwdin's method, and our own script averages over energy, so counts and shares are approximate.", "A shell's centre is the mean energy of the middle 80% of its filled states, over all its element's atoms, and its marks are the means around their 10% and 90% points. Its count includes its share of the bonds, so a formally empty shell has one too.", "What a shell has below the lowest energy that is counted, as in the 2s bands of N, O and F, is left out, so its count can be short.", "Energies are from the valence-band top, and states are counted down to −12 eV. A shell may have gaps between its marks, so its centre is a mean and needn't be a level. Weight in a distant band can pull a mark far out, and the centre too.", "The shares of the highest filled and the lowest empty state are means over any states that are degenerate with them. Those within 0.3 eV can differ, since a flatter band nearby can outweigh that state.", "The rest of the states lies in shells that aren't named, such as most elements' outer s, or in no orbital, as between the atoms. At the lowest empty state it is so large that the named shells are a poor description. Most metals' empty p shells aren't projected on, so their neighbours' counts and shares take in part of that weight.", "The remaining notes are on the crystal's structure and ground state.", "The gap in r²SCAN is typically 20 to 30% too narrow, by our tests."], "structure": {"cell": {"a": 13.918, "b": 5.462, "c": 13.692, "beta": 119.75}, "sites": [["Na", "4e", 0.0771, 0.234, 0.4294], ["Na", "4e", 0.1794, 0.7387, 0.8509], ["Na", "4e", 0.3198, 0.2448, 0.6702], ["Na", "4e", 0.4211, 0.7347, 0.8522], ["Zr", "4e", 0.0649, 0.2354, 0.6924], ["Zr", "4e", 0.435, 0.7379, 0.1279], ["Si", "4e", 0.1592, 0.7195, 0.592], ["Si", "4e", 0.3403, 0.223, 0.9319], ["O", "4e", 0.002, 0.5248, 0.7321], ["O", "4e", 0.0901, 0.6996, 0.9599], ["O", "4e", 0.123, 0.6028, 0.1633], ["O", "4e", 0.1348, 0.0699, 0.1047], ["O", "4e", 0.2091, 0.2229, 0.3483], ["O", "4e", 0.2918, 0.7513, 0.1416], ["O", "4e", 0.3579, 0.5674, 0.4684], ["O", "4e", 0.3824, 0.1005, 0.5407], ["O", "4e", 0.4104, 0.2124, 0.3687], ["O", "4e", 0.493, 0.0326, 0.2278]], "relaxed_in": "r²SCAN", "starting_structure": "a measured one from the Crystallography Open Database"}, "values": {"filled_shells": {"Zr 4d": {"electrons_per_atom": 1.8, "centre_eV": -3.17, "lower_mark_eV": -5.1, "upper_mark_eV": -1.3}, "Si 3p": {"electrons_per_atom": 0.9, "centre_eV": -4.07, "lower_mark_eV": -4.7, "upper_mark_eV": -2.1}, "O 2p": {"electrons_per_atom": 5.1, "centre_eV": -2.31, "lower_mark_eV": -4.8, "upper_mark_eV": -0.6}}, "shares_within_0.3_eV_of_the_valence_band_top_percent": {"O 2p": 96, "Zr 4d": 2, "the rest": 2}, "shares_within_0.3_eV_of_the_conduction_band_bottom_percent": {"Zr 4d": 78, "O 2p": 7, "Si 3p": 2, "the rest": 14}, "shares_of_the_highest_filled_state_percent": {"O 2p": 98, "the rest": 2}, "shares_of_the_lowest_empty_state_percent": {"Zr 4d": 21, "O 2p": 2, "the rest": 77}}, "ground_state": {"method": "r²SCAN", "program": "our DFT code", "energy_above_hull_meV_per_atom": 0, "magnetic_order": "none"}, "run_times": {"this_property": ["Our DFT code, r²SCAN single point with density of states (72 atoms, 45 k-points, 250-point k-mesh for the density of states): 4.7 min on 16 vCPUs (AMD EPYC)."]}}